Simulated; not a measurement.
{"formula": "Rb2Sc2Sb2S", "space_group": "I4/mmm", "property": "electric field gradients and quadrupole couplings", "method": {"name": "r²SCAN+rVV10", "program": "dft", "known_error": "In our tests on 74 crystals, 83 quadrupole couplings of various elements lay typically 10% from the measured ones, and within 25% four times in five, though small ones can be far off."}, "notes": ["The gradients are for atoms at rest. Vzz is the tensor's principal value of largest size. A coupling is the size of eQVzz/h, for the isotope's tabulated quadrupole moment Q (Stone, IAEA, INDC(NDS)-0833, 2021).", "Spin–orbit coupling is left out, which can move the gradients at and beside Sb. In our tests it moved some heavy elements' by next to nothing, and Bi's in Bi₂Se₃ by over half."], "caution": "Some of these results are doubtful; see the notes after them.", "values": {"sites": {"Rb": {"Vzz_1e21_V_per_m2": -1.86, "asymmetry": 0.0, "isotope": "87Rb", "quadrupole_coupling_size_MHz": 6.02, "highest_NQR_line_MHz": 3.01}, "Sc": {"Vzz_1e21_V_per_m2": -3.7, "asymmetry": 0.89, "isotope": "45Sc", "quadrupole_coupling_size_MHz": 19.7, "highest_NQR_line_MHz": 3.86}, "Sb": {"Vzz_1e21_V_per_m2": -2.98, "asymmetry": 0.0, "Vzz_axis": "along c", "isotope": "121Sb", "quadrupole_coupling_size_MHz": 39.1, "highest_NQR_line_MHz": 11.7}, "S": {"Vzz_1e21_V_per_m2": -0.87, "asymmetry": 0.0, "isotope": "33S", "quadrupole_coupling_size_MHz": 1.45, "highest_NQR_line_MHz": 0.726}}}, "structure": {"cell": {"a": 4.924, "c": 18.251}, "sites": [["Rb", "4e", 0, 0, 0.1815], ["Sc", "4c", 0, 0.5, 0], ["Sb", "4e", 0, 0, 0.3955], ["S", "2a", 0, 0, 0]], "relaxed_in": "r²SCAN+rVV10", "starting_structure": "a calculated one from the Alexandria database"}, "ground_state": {"method": "r²SCAN+rVV10", "program": "dft", "energy_above_hull_meV_per_atom": 0, "magnetic_order": "none"}, "notes_on_the_results": {"notes": ["At Sb, a coarser mesh of k-points changes the gradient by 14%.", "By Löwdin's projections, Sb's p orbital along the axis of Vzz holds 1.45 electrons, and the two across it 1.43 each on average. These counts move charge from anions to cations, so they compare only between sites with like neighbours, and to about 0.03 electron. In our tests an imbalance of under 0.2 electron followed the gradient poorly.", "At Rb, Sc and S, a coarser mesh of k-points may change the gradient by up to a quarter, or by 0.04 × 10²¹ V/m² where it is small.", "Where the asymmetry is near 1, Vzz's sign and axis say little."]}, "run_times": {"this_property": ["r²SCAN+rVV10 single point with electric field gradients, 2 runs (7 atoms): 13 s (972 k-points) and 18 s (1,728 k-points) on 16 vCPUs (Intel Xeon).", "r²SCAN+rVV10 single point (7 atoms, 392 k-points): 17 s on 4 vCPUs (Intel Xeon).", "Together these used 9.4 vCPU-minutes."]}}